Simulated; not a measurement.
{"material": "amorphous SiO₂/largely crystalline HfO₂ with an oxide layer of 50% Ce and 50% Y", "family": "dipole layers between amorphous silica and largely crystalline hafnia", "design": {"dopant": "Y", "codopant": "Ce", "share": 50}, "added_cations_1e14_per_cm2": {"Ce": 3.63, "Y": 3.63}, "method": "Learned potentials made this structure. NEP89 quenched the two films, and PET-MAD relaxed them, and then, with every mass set to 25 u, melted the middle of the stack at 5000 K, held it at 3200 K for 4.5 ps, cooled it to 1400 K in 9 ps and then to 100 K, and relaxed it. r²SCAN at 500 eV (PAW, Γ point, dipole correction) then relaxed it for up to 12 steps, towards 0.12 eV/Å. Atoms tagged 0 stayed where the potentials put them, and those tagged 2 moved as one body. The undoped stacks' and crystalline oxides' values were calculated beforehand in the DFT code, with the same PAW files. A threshold shift is the vacuum step of a blank, which is the same stack with a layer of HfO₂, less this stack's.", "check_against_measurements": "This method missed its check: for six elements, differences between mean shifts were 0.32 V off, where 0.25 was allowed and predicting no change gives 0.44. That supports a large change's direction, and not its size. The other quantities are unchecked. No measured shift was compared for Ce. Measured with Y alone, in other stacks: −0.14 V for 0.1 nm of its oxide, and −0.22 V for 0.7 nm (Zheng et al., IEEE Transactions on Electron Devices, 2022).", "limits": "There is no silicon channel, gate metal or fixed charge, and the layer was put at the interface by hand. The potentials have no explicit long-range electrostatics. PET-MAD's energies favour large dipoles more than r²SCAN's do, so it probably exaggerates differences between layers. The slab's free faces can set its gap. The melt's height is fixed by an assumed volume for each oxide, which the added thickness mostly repeats.", "note": "This is one small glass. Its step scatters from glass to glass by 0.6 to 1.2 V, depending on the layer, so only the mean of many is a prediction. A state's shares are as the DFT code divides it among the atoms, and another division would give other shares.", "zero_of_the_shifts": "The blank only adds HfO₂ to HfO₂, which should shift nothing, yet its vacuum step lies 0.26 ± 0.05 V from that of the stack with no layer, for an unknown cause. So the zero of these shifts is unsure by about that much, and those from the blank were mostly more negative than the measured ones.", "threshold_shift_of_all_cells_V": {"mean": -0.413, "standard_error": 0.062, "cells": 125, "mean_from_the_stack_with_no_layer": -0.145}, "r2SCAN": {"vacuum_step_hafnia_less_silica_eV": -2.221, "slab_gap_eV": 1.094, "highest_filled_state_shares": {"O": 0.95, "Si": 0.03, "Hf": 0.0, "Ce": 0.0, "Y": 0.02}, "lowest_empty_state_shares": {"O": 0.03, "Si": 0.0, "Hf": 0.0, "Ce": 0.97, "Y": 0.0}, "threshold_shift_V": 0.594, "largest_force_left_eV_per_angstrom": 0.139, "dopants": {"Ce": {"effective_coordination_number": 4.88, "oxygen_bond_angstrom": 2.215, "share_of_its_oxygens_on_Si": 0.26, "share_of_its_oxygens_on_Hf": 0.63}, "Y": {"effective_coordination_number": 4.27, "oxygen_bond_angstrom": 2.203, "share_of_its_oxygens_on_Si": 0.56, "share_of_its_oxygens_on_Hf": 0.33}}, "Si_O_Si_bridges": 42, "oxygens_on_one_Si": 12, "O_O_bonds": 0}, "structure_from_the_learned_potentials": {"cell_angstrom": [10.5, 10.5, 30.0], "elements": "O O O Si O Si Si Si O O O O O O Si O Si Si O O O O O O Si O Si O O Si Si Si O Si O O O Si Si O O O O O O O O Si O O O Si O Si O O O O O O Si O Si O Si O Si O Si O Si O O O O O O O Hf O O O O O O Hf Hf Hf O Hf O Hf O O Hf O O O O O O O O O O Hf O O Hf O O O O Hf O Hf Hf O O O O Hf O Hf O O Hf O O O Hf Hf O O Hf Hf Hf Hf O Hf Hf O O Hf O Ce O Y O O O O O Ce Ce Ce O Y Y O O O O Y O O", "tags": "1010001111111110011110001100010101011111001110111010111000000010011100001121121121221222111112221212112112221122111122222121122111112122222122211111111111111111111111", "positions_angstrom": [[5.166, 7.142, 11.871], [4.009, 0.845, 6.045], [5.969, 6.147, 18.845], [4.506, 9.771, 6.16], [3.148, 3.468, 6.512], [2.521, 4.906, 7.109], [3.582, 4.837, 10.044], [9.063, 2.994, 9.578], [2.063, 9.404, 12.354], [9.653, 5.851, 11.875], [1.74, 1.227, 12.585], [9.962, 10.162, 12.43], [2.857, 6.002, 10.888], [8.282, 8.133, 12.517], [7.622, 3.975, 13.682], [4.399, 2.02, 8.405], [7.486, 9.611, 6.351], [4.677, 1.068, 9.757], [3.706, 9.528, 15.073], [3.276, 0.504, 10.411], [7.551, 0.349, 11.871], [7.993, 0.663, 6.21], [10.472, 0.589, 6.595], [8.596, 8.468, 5.937], [4.994, 8.596, 15.414], [7.411, 6.466, 10.669], [9.773, 7.464, 6.493], [3.448, 8.718, 5.449], [9.188, 4.302, 8.622], [2.996, 0.241, 11.978], [3.411, 1.947, 7.108], [8.167, 6.547, 12.082], [0.634, 7.739, 5.604], [0.899, 10.364, 13.124], [2.069, 1.305, 7.766], [4.798, 4.798, 16.848], [1.099, 4.568, 12.666], [8.604, 9.581, 11.74], [10.15, 4.246, 12.088], [7.827, 2.764, 10.578], [2.666, 6.396, 6.401], [0.243, 10.16, 8.99], [8.772, 9.158, 10.186], [3.191, 3.426, 10.68], [9.157, 3.602, 13.198], [9.349, 5.873, 6.42], [5.652, 10.213, 9.771], [4.452, 6.527, 13.224], [0.542, 7.94, 10.485], [8.902, 1.745, 8.488], [5.499, 1.922, 10.855], [9.834, 4.478, 7.134], [5.21, 5.074, 10.202], [6.936, 1.854, 11.57], [10.218, 3.342, 10.72], [1.863, 9.152, 7.289], [10.144, 7.732, 8.07], [6.03, 9.548, 5.578], [9.42, 3.087, 6.329], [0.948, 4.583, 7.283], [9.185, 1.55, 6.888], [3.348, 5.159, 8.466], [5.805, 6.529, 10.47], [7.209, 9.273, 7.914], [2.166, 7.961, 6.175], [7.308, 4.03, 15.228], [10.176, 8.694, 9.42], [7.409, 5.519, 13.096], [1.078, 0.036, 7.65], [4.611, 9.432, 7.758], [5.838, 8.989, 8.712], [5.655, 7.423, 9.101], [1.859, 4.414, 15.609], [6.079, 9.537, 18.772], [1.716, 4.322, 24.499], [3.108, 4.379, 20.651], [5.86, 0.726, 20.867], [4.155, 0.813, 24.549], [0.966, 3.148, 16.826], [8.326, 4.146, 20.309], [1.751, 2.576, 22.542], [6.192, 9.681, 15.225], [1.715, 0.822, 24.495], [6.967, 7.817, 24.5], [1.001, 0.751, 20.807], [5.592, 4.316, 23.026], [0.344, 4.319, 23.023], [8.26, 6.065, 24.123], [0.576, 4.429, 20.891], [7.156, 2.494, 20.468], [3.422, 1.946, 19.637], [2.062, 6.072, 20.39], [4.799, 7.983, 16.933], [4.157, 4.315, 24.55], [5.592, 0.814, 23.026], [9.405, 0.818, 24.551], [0.622, 6.197, 18.945], [1.753, 9.567, 22.541], [5.851, 7.848, 20.811], [9.408, 4.317, 24.549], [6.058, 2.474, 18.803], [3.345, 6.234, 18.683], [9.724, 2.57, 22.733], [10.387, 2.496, 19.246], [8.663, 9.303, 18.863], [8.259, 9.565, 24.125], [9.729, 9.57, 22.736], [4.476, 2.565, 22.736], [7.29, 9.549, 20.438], [4.455, 0.916, 16.951], [7.002, 6.068, 22.54], [9.727, 6.068, 22.73], [3.168, 7.79, 20.632], [4.62, 7.828, 19.083], [8.392, 7.732, 20.784], [9.804, 7.717, 19.326], [8.258, 2.567, 24.126], [4.477, 9.564, 22.733], [7.003, 9.562, 22.542], [6.967, 4.319, 24.496], [1.717, 7.816, 24.493], [7.196, 5.998, 20.422], [1.753, 6.064, 22.537], [9.894, 0.608, 18.623], [3.415, 9.677, 18.993], [4.477, 6.065, 22.733], [0.341, 0.821, 23.026], [9.762, 4.067, 17.15], [1.883, 3.793, 18.42], [5.88, 4.315, 20.88], [1.71, 2.697, 20.336], [9.934, 4.514, 19.089], [9.409, 7.815, 24.546], [1.92, 7.712, 16.482], [0.344, 7.816, 23.021], [5.595, 7.814, 23.026], [3.008, 6.064, 24.122], [3.007, 2.566, 24.124], [4.157, 7.814, 24.55], [1.924, 9.448, 20.397], [3.008, 9.564, 24.124], [7.001, 2.565, 22.543], [6.964, 0.816, 24.496], [4.807, 0.77, 18.856], [8.386, 0.883, 20.215], [4.422, 4.218, 18.898], [2.932, 6.954, 13.669], [1.424, 6.894, 12.041], [4.313, 0.513, 12.838], [0.612, 7.865, 20.905], [4.446, 4.935, 13.435], [5.234, 7.23, 14.542], [6.763, 2.681, 13.006], [3.144, 6.017, 15.999], [4.995, 1.206, 14.82], [2.067, 9.766, 16.514], [7.951, 7.437, 16.433], [7.555, 9.413, 16.91], [2.939, 3.464, 12.803], [0.848, 10.162, 14.7], [3.467, 2.342, 14.701], [0.662, 9.343, 18.76], [8.574, 6.097, 18.805], [7.173, 5.58, 16.783], [8.807, 0.678, 17.079], [1.056, 1.14, 17.244]]}, "structure_after_r2SCAN": {"cell_angstrom": [10.5, 10.5, 30.0], "elements": "O O O Si O Si Si Si O O O O O O Si O Si Si O O O O O O Si O Si O O Si Si Si O Si O O O Si Si O O O O O O O O Si O O O Si O Si O O O O O O Si O Si O Si O Si O Si O Si O O O O O O O Hf O O O O O O Hf Hf Hf O Hf O Hf O O Hf O O O O O O O O O O Hf O O Hf O O O O Hf O Hf Hf O O O O Hf O Hf O O Hf O O O Hf Hf O O Hf Hf Hf Hf O Hf Hf O O Hf O Ce O Y O O O O O Ce Ce Ce O Y Y O O O O Y O O", "tags": "1010001111111110011110001100010101011111001110111010111000000010011100001121121121221222111112221212112112221122111122222121122111112122222122211111111111111111111111", "positions_angstrom": [[5.401, 7.049, 11.775], [4.009, 0.845, 6.045], [6.478, 5.999, 18.498], [4.506, 9.771, 6.16], [3.148, 3.468, 6.512], [2.521, 4.906, 7.109], [3.673, 4.82, 10.026], [9.124, 2.981, 9.554], [2.117, 9.45, 12.298], [9.775, 5.81, 11.775], [1.624, 1.251, 12.484], [9.943, 10.066, 12.436], [3.057, 6.062, 10.851], [8.286, 8.036, 12.438], [7.826, 3.896, 13.588], [4.399, 2.02, 8.405], [7.486, 9.611, 6.351], [4.714, 1.074, 9.732], [4.099, 9.408, 14.844], [3.274, 0.536, 10.327], [7.555, 0.279, 11.845], [7.993, 0.663, 6.21], [10.472, 0.589, 6.595], [8.596, 8.468, 5.937], [5.408, 8.506, 15.18], [7.553, 6.344, 10.517], [9.773, 7.464, 6.493], [3.448, 8.718, 5.449], [9.188, 4.302, 8.622], [2.917, 0.344, 11.87], [3.411, 1.947, 7.108], [8.272, 6.461, 11.95], [0.634, 7.739, 5.604], [0.888, 10.345, 13.056], [2.069, 1.305, 7.766], [5.153, 4.656, 16.525], [1.246, 4.571, 12.537], [8.6, 9.501, 11.703], [10.301, 4.22, 11.966], [7.934, 2.75, 10.61], [2.666, 6.396, 6.401], [0.243, 10.16, 8.99], [8.792, 9.104, 10.155], [3.269, 3.459, 10.762], [9.331, 3.521, 13.064], [9.349, 5.873, 6.42], [5.648, 10.196, 9.784], [4.696, 6.409, 13.089], [0.602, 7.951, 10.486], [8.902, 1.745, 8.488], [5.582, 1.918, 10.81], [9.834, 4.478, 7.134], [5.318, 4.995, 10.079], [7.012, 1.811, 11.532], [10.349, 3.305, 10.613], [1.863, 9.152, 7.289], [10.144, 7.732, 8.07], [6.03, 9.548, 5.578], [9.42, 3.087, 6.329], [0.948, 4.583, 7.283], [9.185, 1.55, 6.888], [3.348, 5.159, 8.466], [5.943, 6.435, 10.35], [7.209, 9.273, 7.914], [2.166, 7.961, 6.175], [7.637, 3.998, 15.151], [10.214, 8.677, 9.412], [7.544, 5.417, 12.98], [1.078, 0.036, 7.65], [4.611, 9.432, 7.758], [5.838, 8.989, 8.712], [5.655, 7.423, 9.101], [2.354, 4.399, 15.123], [6.621, 9.383, 18.424], [2.297, 4.147, 24.125], [3.654, 4.219, 20.295], [6.414, 0.541, 20.517], [4.736, 0.638, 24.174], [1.826, 2.843, 16.329], [8.881, 3.969, 19.816], [2.332, 2.401, 22.168], [6.553, 9.633, 14.962], [2.296, 0.647, 24.121], [7.549, 7.642, 24.125], [1.521, 0.56, 20.455], [6.174, 4.142, 22.651], [0.925, 4.144, 22.649], [8.842, 5.89, 23.749], [1.127, 4.306, 20.48], [7.738, 2.348, 20.104], [3.971, 1.746, 19.398], [2.57, 5.9, 20.021], [5.261, 7.836, 16.676], [4.739, 4.14, 24.175], [6.173, 0.64, 22.652], [9.986, 0.643, 24.177], [1.179, 6.005, 18.507], [2.334, 9.392, 22.167], [6.413, 7.701, 20.468], [9.989, 4.142, 24.175], [6.578, 2.289, 18.488], [3.86, 6.109, 18.365], [10.305, 2.395, 22.359], [10.919, 2.362, 19.037], [9.207, 9.168, 18.5], [8.84, 9.39, 23.75], [10.31, 9.395, 22.361], [5.057, 2.39, 22.362], [7.856, 9.352, 20.07], [5.014, 0.851, 16.713], [7.584, 5.893, 22.166], [10.308, 5.893, 22.356], [3.701, 7.624, 20.338], [5.136, 7.683, 18.818], [8.948, 7.513, 20.353], [10.324, 7.521, 18.868], [8.839, 2.392, 23.752], [5.058, 9.389, 22.359], [7.585, 9.387, 22.168], [7.548, 4.144, 24.122], [2.298, 7.641, 24.119], [7.783, 5.782, 20.005], [2.334, 5.889, 22.163], [10.446, 0.489, 18.41], [3.956, 9.512, 18.693], [5.059, 5.89, 22.359], [0.922, 0.646, 22.652], [10.587, 3.685, 16.692], [2.593, 3.552, 17.982], [6.462, 4.142, 20.518], [2.246, 2.54, 19.996], [10.507, 4.315, 18.535], [9.99, 7.64, 24.172], [2.163, 7.606, 16.258], [0.925, 7.641, 22.647], [6.177, 7.64, 22.652], [3.589, 5.889, 23.747], [3.588, 2.392, 23.75], [4.738, 7.639, 24.176], [2.441, 9.258, 20.046], [3.59, 9.389, 23.749], [7.582, 2.391, 22.169], [7.545, 0.641, 24.122], [5.352, 0.593, 18.644], [8.93, 0.704, 19.945], [4.957, 4.021, 18.557], [3.219, 6.917, 13.557], [1.584, 6.885, 11.981], [4.192, 0.798, 12.746], [1.132, 7.663, 20.503], [4.672, 4.821, 13.333], [5.596, 7.084, 14.372], [6.893, 2.606, 13.0], [3.482, 5.959, 15.84], [5.135, 1.103, 14.662], [2.357, 9.621, 16.254], [8.438, 7.52, 16.095], [8.106, 9.499, 16.528], [3.033, 3.426, 12.904], [0.943, 10.109, 14.625], [3.239, 1.995, 14.929], [1.191, 9.165, 18.412], [9.11, 5.911, 18.316], [7.322, 5.803, 16.318], [9.39, 0.688, 16.86], [1.662, 0.952, 17.164]]}, "run_times": ["melt and quench of 2 cells with the learned potential PET-MAD, 64 runs (166 atoms): 2,122 to 6,489 s each on 4 vCPUs (AMD EPYC, Intel Xeon).", "r²SCAN relaxation, 128 runs (166 atoms): 437 to 18,633 s each on 16 vCPUs (AMD EPYC, Intel Xeon).", "HSE06 single point, 4 runs (166 atoms): 492 to 839 s each on 16 vCPUs (AMD EPYC)."]}